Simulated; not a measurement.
{"formula": "HfZr2Au6", "space_group": "C2/m", "property": "plasma frequency and Fermi velocity", "method": {"name": "r²SCAN", "program": "The DFT code and BoltzTraP2 26.3.1", "known_error": "In our tests on 28 metals, its plasma frequencies missed the measured ones by 13% in the median and were mostly too high, most of all in the magnets Fe and FeSn, at 1.7 and 2.6 times the measured."}, "notes": ["BoltzTraP2 interpolated the bands from 977 irreducible k-points. The sums over the Fermi surface are at 300 K, without spin–orbit coupling. The plasma frequency is Drude's, unscreened. All electrons are taken to have one mean free path λ, which isn't calculated. Correlations that make electrons heavier are left out."], "structure": {"cell": {"a": 5.008, "b": 15.646, "c": 4.992, "beta": 119.84}, "sites": [["Hf", "2a", 0, 0, 0], ["Zr", "4h", 0, 0.1656, 0.5], ["Au", "4i", 0.3334, 0, 0.6672], ["Au", "8j", 0.1694, 0.3357, 0.8359]], "relaxed_in": "r²SCAN", "starting_structure": "a calculated one from the Alexandria database"}, "values": {"plasma_frequency_eV": 3.23, "rms_fermi_velocity_1e5_m_per_s": 4.05, "resistivity_times_mean_free_path_1e-16_ohm_m2": 20.4, "lowest_plasma_frequency_eV": 2.83, "highest_plasma_frequency_eV": 3.67, "resistivity_times_mean_free_path_along_best_axis_1e-16_ohm_m2": 15.3, "resistivity_times_mean_free_path_along_worst_axis_1e-16_ohm_m2": 26.7}, "ground_state": {"method": "r²SCAN", "program": "dft", "energy_above_hull_meV_per_atom": 47, "magnetic_order": "none"}, "notes_on_the_results": {"notes": ["The plasma frequency is 3.67 eV along b, 3.12 at 12° from c and 2.83 at 12° from the normal to the bc plane, with a root mean square of 3.23. On their own k-mesh, these sums have 0.46 states per eV and atom at the Fermi level.", "The resistivity times λ is 15.3 × 10⁻¹⁶ Ω m² along b, 22.4 at 15° from c and 26.7 at 15° from the normal to the bc plane, with a harmonic mean of 20.4."]}, "run_times": {"this_property": ["r²SCAN single point with band energies, 5 runs (9 atoms, 320 k-points): from 10 s (bands at 154 k-points) to 37 s (bands at 320 k-points) on 16 vCPUs, summing to 2.0 min.", "BoltzTraP2, band interpolation and Boltzmann transport, 3 runs (9 atoms): from 3 s (4 bands, 154 irreducible k-points) to 7 s (5 bands, 977 irreducible k-points) on 4 vCPUs, summing to 14 s.", "Together these used 33 vCPU-minutes."]}}